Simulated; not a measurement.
{"series": "Films of LuPd2Si2 (space group I4/mmm) with diffuse faces", "what_changes": "the face and the current's direction", "about": "These values are gathered from the members' own records, and the series may have further members that aren't given here. A pair of members is compared in the methods that have both. The methods disagree on it if two put it in opposite orders, each by more than any stated margin, and it's otherwise too close to tell if one is within that margin. Signs are counted likewise. A percentage is null where the mean size is within the margin. Agreement between methods doesn't show that they're right.", "quantities": [{"quantity": "the resistivity at 10 nm and 295 K, in µΩ cm", "methods_and_checks": ["Plane-wave PAW DFT, on perfect crystals, each at its functional's own 0 K lattice. Each film or square line is a flawless single crystal at 295 K, with the bulk's bands, and with walls that are assumed to scatter every electron diffusely. Grain boundaries, liners, surface states and confinement are left out, so the narrowest widths only show that model's limit. It's solved in the relaxation-time approximation, in which each state takes the transport time of the nearest patch of the Fermi surface in the bulk's full Boltzmann solution for scattering by phonons. A mean is over 192 evenly spread orientations, as for long grains in series. This model passed its lab check on elemental metals' films. With diffuse faces the main method differed from 16 measured rises in resistivity of thin single-crystal films, of 6 elemental metals and nearly all from one laboratory, by 39% on average (12 too low), where our limit for passing is 50%, and gave about half of the one magnet's. It differed from 12 less certain values by a factor of 1.5 on average. An earlier study of this model missed a stricter limit on more films. Lines are unchecked. No compound has a firm check. The indices count a conventional cell whose a, b and c are 4.07, 4.07 and 9.95 Å."], "members": [{"member": "(001), with the current along [100]", "r²SCAN": 31.0, "PBEsol": 31.8, "RPBE": 32.9, "r²SCAN with spin–orbit coupling": 31.6}, {"member": "(001), with the current at right angles to [100]", "r²SCAN": 31.0, "PBEsol": 31.8, "RPBE": 32.9, "r²SCAN with spin–orbit coupling": 31.6}, {"member": "(100), with the current along [010]", "r²SCAN": 29.2, "PBEsol": 29.7, "RPBE": 31.2, "r²SCAN with spin–orbit coupling": 29.7}, {"member": "(100), with the current at right angles to [010]", "r²SCAN": 12.1, "PBEsol": 12.4, "RPBE": 13.0, "r²SCAN with spin–orbit coupling": 12.4}, {"member": "(110), with the current along [1-11]", "r²SCAN": 16.2, "PBEsol": 16.5, "RPBE": 17.4, "r²SCAN with spin–orbit coupling": 16.6}, {"member": "(110), with the current at right angles to [1-11]", "r²SCAN": 23.8, "PBEsol": 24.4, "RPBE": 25.3, "r²SCAN with spin–orbit coupling": 24.4}, {"member": "(101), with the current along [010]", "r²SCAN": 30.5, "PBEsol": 31.0, "RPBE": 32.3, "r²SCAN with spin–orbit coupling": 31.0}, {"member": "(101), with the current at right angles to [010]", "r²SCAN": 14.6, "PBEsol": 14.9, "RPBE": 15.7, "r²SCAN with spin–orbit coupling": 15.0}, {"member": "(111), with the current along [1-10]", "r²SCAN": 27.7, "PBEsol": 28.4, "RPBE": 29.7, "r²SCAN with spin–orbit coupling": 28.4}, {"member": "(111), with the current at right angles to [1-10]", "r²SCAN": 13.3, "PBEsol": 13.6, "RPBE": 14.4, "r²SCAN with spin–orbit coupling": 13.6}], "agreement": {"margin": 0.2, "all methods": {"on_each_member's_sign": {"agree": 10, "disagree": 0}, "on_each_pair's_order": {"agree": 44, "disagree": 0, "too_close_to_tell": 1}}, "PBEsol against r²SCAN": {"on_each_member's_sign": {"agree": 10, "disagree": 0}, "on_each_pair's_order": {"agree": 44, "disagree": 0, "too_close_to_tell": 1}, "mean_difference": 0.51, "mean_absolute_difference_as_percent_of_the_mean_size": 2.2, "mean_absolute_difference_in_changes_between_members_as_percent_of_their_mean_size": 2.6}, "RPBE against r²SCAN": {"on_each_member's_sign": {"agree": 10, "disagree": 0}, "on_each_pair's_order": {"agree": 44, "disagree": 0, "too_close_to_tell": 1}, "mean_difference": 1.54, "mean_absolute_difference_as_percent_of_the_mean_size": 6.7, "mean_absolute_difference_in_changes_between_members_as_percent_of_their_mean_size": 5.4}, "r²SCAN with spin–orbit coupling against r²SCAN": {"on_each_member's_sign": {"agree": 10, "disagree": 0}, "on_each_pair's_order": {"agree": 44, "disagree": 0, "too_close_to_tell": 1}, "mean_difference": 0.49, "mean_absolute_difference_as_percent_of_the_mean_size": 2.1, "mean_absolute_difference_in_changes_between_members_as_percent_of_their_mean_size": 1.8}}}]}